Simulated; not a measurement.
{"formula": "Mg6GeO8", "space_group": "Fm-3m", "property": "surface energy and band edges", "of": {"face": "(1 0 0)", "terminations": ["Mg2GeO4, with O at 1.91 Å beneath it as cut", "O, with Mg4O2 at 0.19 Å beneath it as cut"]}, "method": {"name": "r²SCAN on a slab, with HSE06 for the band edges that are marked so", "program": "dft", "known_error": "In our tests on ten faces, ionisation energies were on average 0.4 eV off in HSE06 and 0.8 in r²SCAN, and up to 1.1 and 1.7 too low (MgO), and seven faces' affinities 0.3 and 0.4 eV off on average, and up to 0.9 and 1.2; the surface energy is untested."}, "notes": ["The band edges are the crystal's own, and leave out the face's states in the gap, which either side may hold.", "The cut breaks 17.1 Mg–O (2.10 to 2.11 Å) and 2.8 Ge–O (1.91 Å) bonds per nm², for the two new faces together.", "The slab's two sides differ, so its energy and stress are their means, and any pair of numbers is in the order of the terminations.", "The slab is bare and stoichiometric. A learned potential (PET-OMat) chose its cut and starting positions, from which r²SCAN relaxed it, with its middle held. A reconstruction may have been missed.", "The remaining notes are on the crystal's structure and ground state.", "The gap in r²SCAN is typically 20 to 30% too narrow, by our tests."], "caution": "Some of these results are doubtful; see the notes after them.", "values": {"mean_surface_energy_J_per_m2": 1.06, "ionisation_energy_eV": [6.36, 5.99], "electron_affinity_eV": [1.21, 0.84], "ionisation_energy_hse06_eV": [7.06, 6.69], "electron_affinity_hse06_eV": [0.88, 0.51], "filled_surface_states_above_valence_top_eV": 0.3, "empty_surface_states_below_conduction_bottom_eV": 0.49, "mean_tensile_surface_stress_averaged_over_directions_N_per_m": 2.7, "outer_atoms_move_out_from_slab_middle_A": [{"O": 0.02, "Mg": 0.04, "Ge": -0.15}, {"O": 0.07}]}, "structure": {"cell": {"a": 8.386}, "sites": [["Mg", "24d", 0, 0.25, 0.25], ["Ge", "4a", 0, 0, 0], ["O", "8c", 0.25, 0.25, 0.25], ["O", "24e", 0.2274, 0, 0]], "relaxed_in": "r²SCAN", "starting_structure": "a calculated one from the Alexandria database", "slab": {"atoms": 75, "thickness_A": 21.0, "surface_cell": {"a": 5.93, "b": 5.93, "gamma": 90.0}}}, "ground_state": {"method": "r²SCAN", "program": "dft", "energy_above_hull_meV_per_atom": 11, "magnetic_order": "none"}, "notes_on_the_results": {"notes": ["The lowest of the face's empty states lies only 1.33 eV under the lower of the two vacuum levels. If it's on that side, it may reach well outside the face."]}, "run_times": {"this_property": ["The learned potential PET-OMat, first guess at the structure, which DFT may not use (15 atoms): 11 s on 4 vCPUs (AMD EPYC).", "The learned potential PET-OMat, screening and relaxations of candidate slabs (at most 128 atoms, 7 faces): 2.6 min on 16 vCPUs (AMD EPYC).", "r²SCAN single point, 2 runs (75 atoms, 16 k-points, cell with vacuum): 14 to 18 s each on 16 vCPUs (AMD EPYC).", "r²SCAN single point, 3 runs: from 10 s (15 atoms, 96 k-points) to 31 s (45 atoms, 16 k-points, cell with vacuum) on 4 vCPUs (AMD EPYC), summing to 59 s.", "r²SCAN relaxation in a fixed cell, 2 runs (9 k-points, cell with vacuum, 4 steps): 10 s (45 atoms) and 13 s (75 atoms) on 16 vCPUs (AMD EPYC).", "r²SCAN single point with band energies (75 atoms, 16 k-points, bands at 17 k-points, cell with vacuum): 30 s on 16 vCPUs (AMD EPYC).", "r²SCAN single point with band energies (15 atoms, 4×4×4 k-mesh, bands at 1 k-point): 6 s on 4 vCPUs (AMD EPYC).", "HSE06 single point with band energies (15 atoms, 4×4×4 k-mesh, bands at 1 k-point): 13 s on 16 vCPUs (AMD EPYC).", "HSE06 single point (45 atoms, 9 k-points, cell with vacuum): 2.1 min on 16 vCPUs (AMD EPYC).", "Together these used 1.8 vCPU-hours."]}}